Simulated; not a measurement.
{"formula": "BaTb2S4", "space_group": "Pnma", "property": "point defect", "of": {"defect": "interstitial H"}, "method": {"name": "HSE06 supercell at one k-point, with the atoms held where r²SCAN+rVV10 left them after a search in PBEsol, and corrected for its size", "program": "VASP 6.6.1, with our DFT code for the band gap and the permittivities, and pydefect 0.10.1 for the correction", "known_error": "Hydrogen's levels were 0.09 eV from measured ones on average in eight semiconductors."}, "notes": ["Charges from +1 to −1 were calculated, in a supercell of 84 atoms whose images lie 12.1 Å apart. There, at one mean-value k-point, away from Γ, VASP relaxed eleven defect structures with PBEsol, and then, with r²SCAN+rVV10, the best at each charge that the defect held. A relaxation stops, often at its first step in the second functional, once it is predicted to gain under 4 meV more in the first or 8 meV in the second, and that gain is counted. One that runs out of steps may have up to 50 meV left. The size correction (after Kumagai and Oba) uses a static permittivity of 13.7 to 15.5 by axis.", "Only its likeliest places were calculated, so a lower one may have been missed. Only the nearest neighbours are listed, so longer bonds may be left out.", "The remaining notes are on the crystal's structure and ground state.", "Tb is calculated as trivalent, with its 4f electrons held in the core, so their moment and levels are left out. Its PAW file is pslibrary's, regenerated with an added f projector that was set by agreement with VASP.", "The gap in r²SCAN+rVV10 is usually too narrow, but the 4f levels that are left out, above all Pr's and Tb's, can really lie inside a wide gap, and make the real one narrower still."], "caution": "Some of these results are doubtful; see the notes after them.", "structure": {"cell": {"a": 12.22, "b": 4.044, "c": 14.525}, "sites": [["Ba", "4c", 0.2432, 0.25, 0.1614], ["Tb", "4c", 0.0697, 0.25, 0.392], ["Tb", "4c", 0.0781, 0.25, 0.8979], ["S", "4c", 0.0808, 0.25, 0.5781], ["S", "4c", 0.2916, 0.25, 0.8345], ["S", "4c", 0.3737, 0.25, 0.5229], ["S", "4c", 0.4791, 0.25, 0.2827]], "relaxed_in": "r²SCAN+rVV10", "starting_structure": "a calculated one from the Materials Project"}, "values": {"host_band_gap_eV": 2.58, "stable_charges": [1, -1], "transition_levels": [{"charges": "+1/-1", "above_valence_band_eV": 1.95, "below_conduction_band_eV": 0.63}]}, "ground_state": {"method": "r²SCAN+rVV10", "program": "our DFT code", "energy_above_hull_meV_per_atom": 0, "magnetic_order_without_4f_moments": "none"}, "notes_on_the_results": {"notes": ["VASP then ran HSE06 on three of the defect's structures and on the perfect cell, with the atoms held. Those are the states that were stable in r²SCAN or might become so, and the hybrid hasn't tested any other charge. The valence-band top is the perfect cell's highest level, moved by r²SCAN's step from its k-point to the true top, and the gap of 2.6 eV is HSE06's by our DFT code. The 4f electrons of Tb are held in the core, so any band edge, level or trapping that they would bring is left out.", "As the Fermi level rises through the gap, the defect's charge goes from +1 to −1. (+1/−1) lies 1.95 eV above the valence-band top and 0.63 eV below the conduction-band bottom. It takes more than one electron at once (negative U), and there the charge 0 lies 0.60 eV higher by a hydrogen-like estimate.", "Counting from the valence-band top, the study from r²SCAN+rVV10's energies, in the same gap, has (+1/−1) at 1.87 eV.", "At a charge of +1, it has 1 S at 1.37 Å. At a charge of −1, it has 2 Tb at 2.18 Å and 1 S at 2.63 Å.", "HSE06 often makes so wide a gap too narrow, by a few tenths of an eV or, in the widest, by over 2 eV, so levels may lie further from one edge or both than is given, and one just inside the true gap may be missed."]}, "run_times": {"this_property": ["Our DFT code, r²SCAN single point (28 atoms, 12 k-points): 29 s on 4 vCPUs (Intel Xeon).", "Our DFT code, r²SCAN single point (28 atoms, 81 k-points): 12 s on 16 vCPUs (Intel Xeon).", "Our DFT code, r²SCAN single point with band energies (28 atoms, 12 k-points, bands at 45 k-points): 22 s on 16 vCPUs (Intel Xeon).", "Our DFT code, r²SCAN single point with band energies, 2 runs (28 atoms, bands at 4 k-points): 35 s (24 k-points) and 40 s (12 k-points) on 4 vCPUs (Intel Xeon).", "Our DFT code, HSE06 single point (28 atoms, 12 k-points): 2.6 min on 32 vCPUs (Intel Xeon).", "Our DFT code, r²SCAN DFPT Γ-point phonons, permittivity and Born charges with their ground state (28 atoms, 24 k-points, 160-point k-mesh for the field's response in a reduced basis): 34 min on 16 vCPUs (Intel Xeon).", "pydefect, finite-size charge corrections, 13 runs: 2 to 3 s each on 4 vCPUs (AMD EPYC), summing to 35 s.", "Its runs, timed or not, include those on the perfect crystal, and the semilocal search for the defect's structures."]}}